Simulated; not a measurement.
{"formula": "La2CuO4", "space_group": "I4/mmm", "property": "vacancy", "of": {"defect": "La vacancy", "charge": 0}, "method": {"name": "r²SCAN supercell, relaxed in a fixed cell", "program": "dft", "known_error": "In 25 pure metals the vacancy's energy was 0.3 eV from the measured one on average and up to 1.1 eV off, and five vacancies other than O's in compounds with a gap were 0.2 to 1.1 eV too low; no alloy or metallic compound was checked, and of magnetic compounds only two oxides, whose O vacancies were 0.3 and 0.9 eV too high."}, "notes": ["Only the neutral defect was calculated, though in a crystal with a gap a charged one may cost less.", "The remaining notes are on the crystal's structure and ground state.", "A measured crystal that otherwise matches it is reported with a distortion to a lower symmetry, which the calculated one lacks.", "r²SCAN can choose the wrong magnetic order, or give one to a crystal that really has none."], "caution": "The crystal's structure or ground state is in some doubt; see the notes after the results.", "values": {"formation_energy_with_its_atom_put_in_its_element_eV": null, "element_as": null, "change_of_net_moment_muB": null}, "structure": {"cell": {"a": 3.783, "c": 13.182}, "sites": [["La", "4e", 0, 0, 0.3613], ["Cu", "2a", 0, 0, 0], ["O", "4c", 0, 0.5, 0], ["O", "4e", 0, 0, 0.1847]], "relaxed_in": "r²SCAN", "starting_structure": "a calculated one from the Materials Project"}, "ground_state": {"method": "r²SCAN", "program": "dft", "energy_above_hull_meV_per_atom": 29, "magnetic_order": "antiferromagnetic"}, "notes_on_the_results": {"notes": ["Its energy isn't settled. The crystal itself has a lower form, into which the defect lets it relax. With the atom put back, the supercell of 84 atoms relaxes to 3 meV per atom under the crystal, or 0.24 eV in all. There O has moved furthest, by 0.22 Å, and to within 0.1 Å the space group is Iba2. In a supercell of 84 atoms that repeats every 10.7 Å, the calculation gave 8.13 eV for the vacancy, against double hcp La (space group P6_3/mmc). That is after 0.17 eV was taken off, by an estimate, for electrons or holes that crowd the bands. The vacancy is set against the supercell relaxed without it, which lies 0.24 eV under the undistorted crystal. The cell's net moment changed by 3.00 μB. A lone vacancy's energy in this crystal may be very different, so nothing here counts as a value. A learned potential (PET-OMat) finds the crystal itself ready to distort, as DFT does, so DFT started from the undistorted crystal. There was no general search for other minima, and one may be lower. Four further starting structures for DFT had a new bond between two of the vacancy's anions. One of those gave the lowest form, though those anions moved apart again. Its lead over the other forms may include the crystal's own gain.", "The remaining notes are on the crystal's structure and ground state.", "The crystal lies 29 meV per atom above another structure of this formula, one from the Materials Project in space group I4/mmm too but with its atoms arranged differently.", "Without a U, the gap in r²SCAN of a compound with moments on an open d shell can be several times too narrow."]}, "run_times": {"this_property": ["The learned potential PET-OMat, relaxations of a supercell with a vacancy (83 atoms, 1 defect position): 81 s on 16 vCPUs (AMD EPYC).", "r²SCAN relaxation in a fixed cell, 6 runs (16 k-points, spin-polarised): from 3.9 min (83 atoms, 10 steps) to 8.8 min (83 atoms, 12 steps) on 16 vCPUs (AMD EPYC), summing to 36 min.", "r²SCAN single point, 9 runs (spin-polarised): from 13 s (14 atoms, 270 k-points) to 7.5 min (84 atoms, 45 k-points) on 16 vCPUs (AMD EPYC), summing to 28 min.", "r²SCAN single point (14 atoms, 96 k-points, spin-polarised): 9 s on 4 vCPUs (AMD EPYC).", "Together these used 17 vCPU-hours.", "Its runs, timed or not, include those on the perfect crystal, but not any shared ones behind its element's energy."]}}